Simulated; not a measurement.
{"formula": "TaCl3", "space_group": "C2/m", "property": "relaxed structure and ground state", "method": {"name": "PBE", "program": "VASP 6.6.1", "in_general": "The crystal is relaxed with density functional theory in VASP, a plane-wave PAW code, using PBE, a GGA functional, with spin. DFT starts from a learned potential's guess (PET-MAD or PET-OMat) where that lies near the starting structure, and from the starting structure too where the guess goes far. A few collinear magnetic orders are tried wherever a moment survives, and the relaxation keeps the starting symmetry unless such an order lowers it. All this is at 0 K, for perfectly ordered crystals, without zero-point energy, spin–orbit coupling, a Hubbard U or long-range dispersion forces. VASP gives the energies, forces and stresses, and our own optimiser moves the atoms and the cell, with the stress corrected for the finite cutoff.", "caveats": ["We have no measured structure of TaCl₃. This layered one is hypothetical, and may not be the solid that was measured."]}, "values": {"volume_Å3_per_atom": 27.43, "density_g_per_cm3": 4.35, "formation_energy_eV_per_atom": -1.206, "band_gap_eV": 0.37, "least_direct_gap_eV": 0.37, "magnetic_order": "none"}, "structure": {"cell": {"a": 6.274, "b": 9.914, "c": 7.217, "beta": 102.16}, "sites": [["Ta", "4g", 0, 0.1331, 0], ["Cl", "4i", 0.2258, 0, 0.2468], ["Cl", "8j", 0.2217, 0.3304, 0.1899]], "relaxed_in": "PBE", "starting_structure": "a calculated one from the Alexandria database", "before_relaxation": {"space_group": "C2/m", "cell": {"a": 6.27, "b": 9.908, "c": 7.111, "beta": 105.27}, "sites": [["Ta", "4g", 0, 0.1333, 0], ["Cl", "4i", 0.2424, 0, 0.2536], ["Cl", "8j", 0.2338, 0.3306, 0.1957]]}}, "notes_on_the_results": {"notes": ["Relaxed TaCl₃: space group C2/m, 8 atoms in the primitive cell, 27.43 Å³ per atom, 4.35 g/cm³", "Neighbours: Ta has 6 Cl (2 at 2.42, 2 at 2.46 and 2 at 2.61 Å) and 1 Ta at 2.64 Å [TaCl₆ octahedron, angles 80 to 114°]. Cl1 has 2 Ta at 2.42 Å (66° apart). Cl2 has 2 Ta at 2.46 and 2.61 Å (100° apart).", "The strongest bonds, judged by their lengths, form layers, and the shortest contact between those is Cl–Cl at 4.35 Å.", "DFT ends in this structure both from the starting structure and from a learned potential's guess.", "Formation energy: −1.206 eV per atom, from bcc Ta (space group Im-3m) and Cl₂ molecules.", "Magnetism: no moments. No lower state came from starting with parallel or opposed spins.", "Band gap (PBE): 0.37 eV, direct, at the zone-boundary point k = (0, 1, 0). Here k is in the reciprocal axes of the conventional cell."]}, "run_times": {"this_calculation": ["The learned potential PET-MAD, first guess at the structure, which DFT may not use (8 atoms): 10 s on 4 vCPUs (AMD EPYC).", "VASP, PBE single point, 6 runs (8 atoms): from 12 s (45 k-points, light settings) to 51 s (128 k-points) on 16 vCPUs, summing to 2.6 min.", "The learned potential PET-OMat, finite-difference Hessian to precondition DFT's relaxation, 4 runs (8 atoms): 10 s each on 4 vCPUs (AMD EPYC), summing to 40 s.", "VASP, PBE relaxation, 4 runs (8 atoms): from 51 s (48 k-points, 3 steps) to 3.1 min (100 k-points, 6 steps) on 16 vCPUs, summing to 7.2 min.", "VASP, PBE single point with band energies (8 atoms, 100 k-points, bands at 186 k-points): 65 s on 16 vCPUs (AMD EPYC).", "Together these used 3.0 vCPU-hours."]}}